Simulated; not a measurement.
{"formula": "LaCrRuP2", "space_group": "I-4m2", "property": "magnetic ground state among collinear orders", "method": {"name": "r²SCAN", "program": "dft", "known_error": "On metals of V to Ni other than oxides and halides in our tests, it told rightly whether a magnet has a net moment or is an antiferromagnet in 82 of 96, made strong magnets' net moments 14% too large on average, and gave moments to 13 of 22 that have no magnetic order. Its competing phases and elements may have used any of our builds. Put on one zero, their energies agreed within 0.13 meV per atom in nine of ten, but about one magnetic run in fifty ended in another state."}, "notes": ["The moments are spins alone, and a site's is that within a sphere whose radius is about 0.4 of its atom's shortest bond.", "r²SCAN puts the magnetic metals Cr, Fe and Co too low in energy beside many of their compounds, so one that has been made can seem unstable, most of all where that element is among its competing phases.", "Plain r²SCAN's moments in the antiferromagnetic metals that we tested were about right where the measured ones are large, but 1 to 2 μB too high where those are about 2 μB or less. Plain r²SCAN also gives moments, small or large, to many metals that have no magnetic order."], "caution": "Some of these results are doubtful; see the notes after them.", "structure": {"cell": {"a": 3.955, "c": 11.35}, "sites": [["La", "2a", 0, 0, 0], ["Cr", "2c", 0, 0.5, 0.25], ["Ru", "2d", 0, 0.5, 0.75], ["P", "4e", 0, 0, 0.3609]], "relaxed_in": "r²SCAN", "starting_structure": "a calculated one from the Alexandria database"}, "values": {"magnetic_order": "antiferromagnetic", "kind_of_order_is_decided_in_this_method": true, "net_moment_μB_per_formula_unit": 0.0, "site_moments_μB": {"Cr": [2.54, -2.54], "Ru": [0.05, -0.05], "P": [0.06, -0.06]}, "list_of_orders": [{"order": "the ground state's order (spins opposed in none of the Cr–Cr pairs at 3.95 Å and all at 6.36 Å)", "energy_meV_per_magnetic_atom": -43}, {"order": "parallel spins", "energy_meV_per_magnetic_atom": 0}, {"order": "spins opposed in half of the Cr–Cr pairs at 3.95 Å and half at 6.36 Å", "energy_meV_per_magnetic_atom": 121}, {"order": "spins opposed in all of the Cr–Cr pairs at 3.95 Å and half at 6.36 Å", "energy_meV_per_magnetic_atom": 192}]}, "ground_state": {"method": "r²SCAN", "program": "dft", "energy_above_hull_meV_per_atom": 57}, "notes_on_the_results": {"notes": ["By their coarse meshes of k-points, the list's energies can be several meV off.", "Spins are parallel out to 5.59 Å, and opposed in all of the Cr–Cr pairs at 6.33 Å and in none at 7.91 Å. The spins form alternating (001) layers, 5.7 Å apart.", "This is the lowest state found from five collinear starts. The list's distances and energies, per Cr, are from rougher runs with fewer k-points, on the structure relaxed from parallel spins. With the two compared states relaxed and with the full k-points, this state lies 38 meV per Cr below parallel spins. The list leaves out the state without moments, which lies at +787."]}}